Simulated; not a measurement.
{"series": "Responses to fields and strains: ZrO2 with n Ga on cation sites, n Sc on cation sites and n anion vacancies, in a cell of 32 formula units, stress-free", "what_changes": "the number n", "about": "These values are gathered from the members' own records, and the series may have further members that aren't given here. A pair of members is compared in the methods that have both. The methods disagree on it if two put it in opposite orders, each by more than any stated margin, and it's otherwise too close to tell if one is within that margin. Signs are counted likewise. A percentage is null where the mean size is within the margin. Agreement between methods doesn't show that they're right.", "quantities": [{"quantity": "the polar phase's mean static permittivity", "methods_and_checks": ["DFT, for one domain at 0 K, from structures that the learned potential PET-MAD proposed. Each functional has its own relaxations. Against measurements, the static permittivity of stress-free cells in r²SCAN+rVV10 had errors of −31 to +145% (8 values) in HfO2 and its alloys and −11 to +27% (6 values) in ZrO2 and its alloys."], "members": [{"member": "n = 0 (Zr32O64)", "r²SCAN+rVV10": 25.0, "r²SCAN": 25.8, "PBEsol": 26.4, "LDA": 24.5, "HSE06": 24.8}, {"member": "n = 1 (Zr30GaScO63)", "r²SCAN+rVV10": 25.7, "r²SCAN": 26.3, "PBEsol": 26.9, "LDA": 25.6, "HSE06": 25.2}, {"member": "n = 2 (Zr28Ga2Sc2O62)", "note": "In every method the polar cell lies 27 to 40% of the way from the pure phase to the tetragonal phase, so its piezoelectric constants can be far from an undistorted one's. The polar phase's ions don't respond linearly to fields of ±1 MV/cm in r²SCAN+rVV10, so its linear values may hold only for much smaller ones.", "r²SCAN+rVV10": 30.5, "r²SCAN": 35.2, "PBEsol": 32.7, "LDA": 42.6, "HSE06": 30.8}], "agreement": {"margin": 0.3, "all methods": {"on_each_member's_sign": {"agree": 3, "disagree": 0}, "on_each_pair's_order": {"agree": 3, "disagree": 0}}, "r²SCAN against r²SCAN+rVV10": {"on_each_member's_sign": {"agree": 3, "disagree": 0}, "on_each_pair's_order": {"agree": 3, "disagree": 0}, "mean_difference": 2.03, "mean_absolute_difference_as_percent_of_the_mean_size": 7.5, "mean_absolute_difference_in_changes_between_members_as_percent_of_their_mean_size": 74.5}, "PBEsol against r²SCAN+rVV10": {"on_each_member's_sign": {"agree": 3, "disagree": 0}, "on_each_pair's_order": {"agree": 3, "disagree": 0}, "mean_difference": 1.6, "mean_absolute_difference_as_percent_of_the_mean_size": 5.9, "mean_absolute_difference_in_changes_between_members_as_percent_of_their_mean_size": 18.2}, "LDA against r²SCAN+rVV10": {"on_each_member's_sign": {"agree": 3, "disagree": 0}, "on_each_pair's_order": {"agree": 3, "disagree": 0}, "mean_difference": 3.83, "mean_absolute_difference_as_percent_of_the_mean_size": 15.6, "mean_absolute_difference_in_changes_between_members_as_percent_of_their_mean_size": 229.1}, "HSE06 against r²SCAN+rVV10": {"on_each_member's_sign": {"agree": 3, "disagree": 0}, "on_each_pair's_order": {"agree": 3, "disagree": 0}, "mean_difference": -0.133, "mean_absolute_difference_as_percent_of_the_mean_size": 1.2, "mean_absolute_difference_in_changes_between_members_as_percent_of_their_mean_size": 14.5}}}, {"quantity": "the polar phase's e33, in C/m²", "methods_and_checks": ["DFT, for one domain at 0 K, from structures that the learned potential PET-MAD proposed. Each functional has its own relaxations. Signs are for an axis along the polarisation, as counted from the fluorite structure. This quantity wasn't checked against measurements in HfO2 or ZrO2."], "members": [{"member": "n = 0 (Zr32O64)", "r²SCAN+rVV10": -1.66, "r²SCAN": -1.48, "PBEsol": -1.56, "LDA": -1.78, "HSE06": -1.41}, {"member": "n = 1 (Zr30GaScO63)", "r²SCAN+rVV10": -1.39, "r²SCAN": -1.22, "PBEsol": -1.3, "LDA": -1.45, "HSE06": -1.13}, {"member": "n = 2 (Zr28Ga2Sc2O62)", "note": "In every method the polar cell lies 27 to 40% of the way from the pure phase to the tetragonal phase, so its piezoelectric constants can be far from an undistorted one's. The polar phase's ions don't respond linearly to fields of ±1 MV/cm in r²SCAN+rVV10, so its linear values may hold only for much smaller ones.", "r²SCAN": -0.97, "PBEsol": -2.19, "LDA": -4.61, "HSE06": -0.82}]}, {"quantity": "the polar phase's d33 with its plane clamped, in pm/V", "methods_and_checks": ["DFT, for one domain at 0 K, from structures that the learned potential PET-MAD proposed. Each functional has its own relaxations. Signs are for an axis along the polarisation, as counted from the fluorite structure. This quantity wasn't checked against measurements in HfO2 or ZrO2."], "members": [{"member": "n = 0 (Zr32O64)", "r²SCAN+rVV10": -4.43, "r²SCAN": -3.9, "PBEsol": -4.29, "LDA": -4.76, "HSE06": -3.56}, {"member": "n = 1 (Zr30GaScO63)", "r²SCAN+rVV10": -3.69, "r²SCAN": -3.24, "PBEsol": -3.59, "LDA": -3.81, "HSE06": -2.89}, {"member": "n = 2 (Zr28Ga2Sc2O62)", "note": "In every method the polar cell lies 27 to 40% of the way from the pure phase to the tetragonal phase, so its piezoelectric constants can be far from an undistorted one's. The polar phase's softest strain has a modulus of 52 GPa in r²SCAN+rVV10, 41 GPa in r²SCAN, 49 GPa in PBEsol, 27 GPa in LDA and 42 GPa in HSE06, so the constants d that involve it are uncertain. The polar phase's ions don't respond linearly to fields of ±1 MV/cm in r²SCAN+rVV10, so its linear values may hold only for much smaller ones.", "r²SCAN": -2.41, "PBEsol": -6.93, "LDA": -24.19, "HSE06": -2.05}]}, {"quantity": "the tetragonal phase's mean static permittivity", "methods_and_checks": ["DFT, for one domain at 0 K, from structures that the learned potential PET-MAD proposed. Each functional has its own relaxations. Against measurements, the static permittivity of stress-free cells in r²SCAN+rVV10 had errors of −31 to +145% (8 values) in HfO2 and its alloys and −11 to +27% (6 values) in ZrO2 and its alloys."], "members": [{"member": "n = 0 (Zr32O64)", "r²SCAN+rVV10": 48.7, "r²SCAN": 56.8, "PBEsol": 51.5, "LDA": 40.2, "HSE06": 52.3}, {"member": "n = 1 (Zr30GaScO63)", "r²SCAN+rVV10": 42.5, "r²SCAN": 49.9, "PBEsol": 45.5, "LDA": 35.7, "HSE06": 47.3}, {"member": "n = 2 (Zr28Ga2Sc2O62)", "r²SCAN+rVV10": 30.2, "r²SCAN": 31.5, "PBEsol": 32.4, "LDA": 30.0, "HSE06": 30.3}], "agreement": {"margin": 0.4, "all methods": {"on_each_member's_sign": {"agree": 3, "disagree": 0}, "on_each_pair's_order": {"agree": 3, "disagree": 0}}, "r²SCAN against r²SCAN+rVV10": {"on_each_member's_sign": {"agree": 3, "disagree": 0}, "on_each_pair's_order": {"agree": 3, "disagree": 0}, "mean_difference": 5.6, "mean_absolute_difference_as_percent_of_the_mean_size": 13.8, "mean_absolute_difference_in_changes_between_members_as_percent_of_their_mean_size": 36.8}, "PBEsol against r²SCAN+rVV10": {"on_each_member's_sign": {"agree": 3, "disagree": 0}, "on_each_pair's_order": {"agree": 3, "disagree": 0}, "mean_difference": 2.67, "mean_absolute_difference_as_percent_of_the_mean_size": 6.6, "mean_absolute_difference_in_changes_between_members_as_percent_of_their_mean_size": 4.3}, "LDA against r²SCAN+rVV10": {"on_each_member's_sign": {"agree": 3, "disagree": 0}, "on_each_pair's_order": {"agree": 3, "disagree": 0}, "mean_difference": -5.17, "mean_absolute_difference_as_percent_of_the_mean_size": 12.8, "mean_absolute_difference_in_changes_between_members_as_percent_of_their_mean_size": 44.9}, "HSE06 against r²SCAN+rVV10": {"on_each_member's_sign": {"agree": 3, "disagree": 0}, "on_each_pair's_order": {"agree": 3, "disagree": 0}, "mean_difference": 2.83, "mean_absolute_difference_as_percent_of_the_mean_size": 7.0, "mean_absolute_difference_in_changes_between_members_as_percent_of_their_mean_size": 25.4}}}, {"quantity": "the monoclinic phase's mean static permittivity", "methods_and_checks": ["DFT, for one domain at 0 K, from structures that the learned potential PET-MAD proposed. Each functional has its own relaxations. Against measurements, the static permittivity of stress-free cells in r²SCAN+rVV10 had errors of −31 to +145% (8 values) in HfO2 and its alloys and −11 to +27% (6 values) in ZrO2 and its alloys."], "members": [{"member": "n = 0 (Zr32O64)", "r²SCAN+rVV10": 19.8, "r²SCAN": 20.1, "PBEsol": 20.6, "LDA": 19.5, "HSE06": 19.2}, {"member": "n = 1 (Zr30GaScO63)", "r²SCAN+rVV10": 19.7, "r²SCAN": 20.2, "PBEsol": 20.8, "LDA": 19.5, "HSE06": 19.7}, {"member": "n = 2 (Zr28Ga2Sc2O62)", "r²SCAN+rVV10": 19.6, "r²SCAN": 20.0, "PBEsol": 20.5, "LDA": 19.2, "HSE06": 19.4}], "agreement": {"margin": 0.2, "all methods": {"on_each_member's_sign": {"agree": 3, "disagree": 0}, "on_each_pair's_order": {"agree": 0, "disagree": 0, "too_close_to_tell": 3}}, "r²SCAN against r²SCAN+rVV10": {"on_each_member's_sign": {"agree": 3, "disagree": 0}, "on_each_pair's_order": {"agree": 0, "disagree": 0, "too_close_to_tell": 3}, "mean_difference": 0.4, "mean_absolute_difference_as_percent_of_the_mean_size": 2.0, "mean_absolute_difference_in_changes_between_members_as_percent_of_their_mean_size": null}, "PBEsol against r²SCAN+rVV10": {"on_each_member's_sign": {"agree": 3, "disagree": 0}, "on_each_pair's_order": {"agree": 0, "disagree": 0, "too_close_to_tell": 3}, "mean_difference": 0.933, "mean_absolute_difference_as_percent_of_the_mean_size": 4.7, "mean_absolute_difference_in_changes_between_members_as_percent_of_their_mean_size": null}, "LDA against r²SCAN+rVV10": {"on_each_member's_sign": {"agree": 3, "disagree": 0}, "on_each_pair's_order": {"agree": 0, "disagree": 0, "too_close_to_tell": 3}, "mean_difference": -0.3, "mean_absolute_difference_as_percent_of_the_mean_size": 1.5, "mean_absolute_difference_in_changes_between_members_as_percent_of_their_mean_size": null}, "HSE06 against r²SCAN+rVV10": {"on_each_member's_sign": {"agree": 3, "disagree": 0}, "on_each_pair's_order": {"agree": 0, "disagree": 0, "too_close_to_tell": 3}, "mean_difference": -0.267, "mean_absolute_difference_as_percent_of_the_mean_size": 1.4, "mean_absolute_difference_in_changes_between_members_as_percent_of_their_mean_size": null}}}]}